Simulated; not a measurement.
{"formula": "In3AsP2", "space_group": "Cc", "property": "point defect", "of": {"defect": "C on P's site", "site": ["P", "4a", 0.3825, 0.417, 0.1282]}, "method": {"name": "r²SCAN+rVV10 supercell at one k-point, searched from several starting structures in PBEsol, corrected for its size, and set against HSE06's band edges", "program": "VASP 6.6.1, with our DFT code for the band edges and the permittivity, and pydefect 0.10.1 for the correction", "known_error": "Twenty-four acceptors' levels were 0.26 eV from measured ones on average, and mostly too deep; formation energies were 0.5 eV off for Schottky and Frenkel pairs, nearly all in halides, and a like calculation of neutral oxygen vacancies was 0.8 eV off."}, "notes": ["Only the nearest neighbours are listed, so longer bonds may be left out."], "caution": "Some of these results are doubtful; see the notes after them.", "structure": {"cell": {"a": 7.286, "b": 12.624, "c": 7.284, "beta": 109.45}, "sites": [["In", "4a", 0, 0.083, 0], ["In", "4a", 0.0097, 0.2459, 0.5008], ["In", "4a", 0.0118, 0.4124, 0.0086], ["As", "4a", 0.3821, 0.0842, 0.1275], ["P", "4a", 0.3819, 0.2517, 0.6285], ["P", "4a", 0.3825, 0.417, 0.1282]], "relaxed_in": "r²SCAN+rVV10", "starting_structure": "a calculated one from the Alexandria database"}, "values": {"host_band_gap_eV": 1.07, "stable_charges": [0, -1], "transition_levels": [{"charges": "0/-1", "above_valence_band_eV": 0.03, "below_conduction_band_eV": 1.04, "kind": "shallow acceptor"}], "formation_energy_with_fermi_level_at_valence_band_top_eV": {"0": 2.87, "-1": 2.89}, "formation_energy_with_fermi_level_in_mid_gap_eV": 2.36, "growth_for_these_energies": {"favours_the_defect": "most", "chemical_potentials_from_elements_at_0_K_eV": {"C": 0.0, "P": -0.7}, "in_equilibrium_with": ["elemental C", "elemental In", "solid InAs from the Materials Project"]}}, "ground_state": {"method": "r²SCAN+rVV10", "program": "our DFT code", "energy_above_hull_meV_per_atom": 2, "magnetic_order": "none"}, "notes_on_the_results": {"notes": ["Charges from +1 to −3 were calculated, in a supercell of 48 atoms whose images lie 11.1 Å apart. There, at one mean-value k-point, away from Γ, VASP relaxed 16 defect structures with PBEsol, and then, with r²SCAN+rVV10, the best at each charge that the defect held. A relaxation stops, often at its first step in the second functional, once it is predicted to gain under 4 meV more in the first or 8 meV in the second, and that gain is counted. One that runs out of steps may have up to 50 meV left. The size correction (after Kumagai and Oba) uses a static permittivity of 13.4. Of two sites it is on the one that is lowest at a charge of −1, by 0.01 eV in PBEsol. Its other charges were started only there, and on another site its levels may differ.", "Aligned by the mean electrostatic potential, HSE06's valence-band top lies 0.20 eV below r²SCAN+rVV10's, and its conduction-band bottom 0.13 eV above r²SCAN+rVV10's, whose gap is 0.74 eV with the supercell's settings. Unless it is said below, a deep level stays put while those edges move, so its depth changes by that edge's shift.", "The level (0/−1) is shallow: no deeper state of its hole was found by a search that began in PBEsol, and a hydrogen-like model with a calculated band mass of 0.35 free-electron masses binds it by roughly 0.027 eV.", "At a charge of −1, it has 4 In at 2.23 Å, where P had 4 In at 2.55 Å.", "These energies put the crystal 2 meV per atom above its competing phases of other formulas, which is within the functional's error, so it is taken as level with them, which narrows the chemical potentials' range or fixes them.", "With the Fermi level at the valence-band top, the formation energy is 4.51 eV at a charge of +1. By these runs that charge is never stable, and in a larger cell the defect may not keep it.", "The remaining notes are on the crystal's structure and ground state.", "At its size, the gap in r²SCAN+rVV10 is typically 20 to 40% too narrow, by our tests, and can be under half the real one."]}, "run_times": {"this_property": ["Our DFT code, r²SCAN single point, 2 runs (12 atoms): 7 s (36 k-points) and 27 s (5×5×5 k-mesh) on 4 vCPUs.", "Our DFT code, r²SCAN single point with band energies, 2 runs (12 atoms): 12 s (4×4×4 k-mesh, bands at 4 k-points) and 39 s (80 k-points, bands at 129 k-points) on 4 vCPUs.", "Our DFT code, r²SCAN single point with band energies (12 atoms, 80 k-points, bands at 5 k-points): 8 s on 16 vCPUs (Intel Xeon).", "Our DFT code, HSE06 single point (12 atoms, 60 k-points): 3.5 min on 16 vCPUs (Intel Xeon).", "Our DFT code, r²SCAN DFPT Γ-point phonons, permittivity and Born charges with their ground state (12 atoms, 5×5×5 k-mesh, further k-points of its own for the field's response): 2.0 min on 16 vCPUs (AMD EPYC).", "pydefect, finite-size charge corrections, 15 runs: 1 to 3 s each on 4 vCPUs, summing to 32 s.", "Its runs, timed or not, include those on the perfect crystal, and any on an element, but not those behind its hull of competing phases."]}}